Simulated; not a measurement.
{"formula": "Cs4NpS4", "space_group": "I-42m", "property": "refractive index and optical absorption", "method": {"name": "r²SCAN+rVV10 by independent particles, moved to HSE06's gap, without excitons, local fields, phonons or spin–orbit coupling", "program": "dft", "known_error": "We have no test on magnets, and in our tests on 54 other crystals with direct gaps over 1.2 eV, it missed the refractive index measured below the gap by 3% on average."}, "notes": ["In a magnet one shift for all transitions is crude, and those within an ion's own shell, which colour many such crystals, are missing. Its magnetic order, with its orbitals, has less symmetry than the given structure, and so adds to any difference between polarisations. Domains, or warmth, would average that part out. With Np, spin–orbit coupling could lower the edge by anything from almost nothing to about 1.2 eV, and no value from this spectrum is corrected for that. If p, d or f levels of Np form a band edge, spin–orbit coupling mixes them, which can brighten a weak or forbidden transition, though not one that parity forbids, and can shrink the spread between polarisations. r²SCAN+rVV10 misplaces the f levels of Np, so the transitions from or to them are unreliable.", "Spin–orbit coupling, which is left out, splits a partly filled f shell, and may change the gap and this spectrum markedly.", "The onsets share the error of HSE06's gap. We have no test on such magnets, and in our tests on four magnetic dioxides of actinides HSE06 missed the measured gap by 0.3 eV on average.", "The remaining notes are on the crystal's structure and ground state.", "A partly filled 5f shell has several states in r²SCAN, and a calculation can end in one that is up to 0.1 eV per atom above the lowest, with another gap and another ranking of the magnetic orders.", "The ground state's moments on neptunium are the spins alone, without the orbital moments that spin–orbit coupling brings. The real moments on neptunium, and their order, may be quite different, or they may vanish.", "r²SCAN puts the filled 5f levels of neptunium too high and the empty ones too low, so the real gap may be much wider than r²SCAN's.", "With spin–orbit coupling a gap in r²SCAN+rVV10 is usually too narrow, so it needn't be nearer the real one than the gap without.", "r²SCAN+rVV10 can choose the wrong magnetic order, or give one to a crystal that really has none."], "caution": "Some of these results are doubtful; see the notes after them.", "values": {"refractive_index_at_long_wavelengths": 1.9, "electronic_permittivity": 3.6, "refractive_index_at_589_nm": 1.97, "refractive_index_at_589_nm_by_polarisation": {"across c": 1.96, "along c": 1.99}, "birefringence_at_long_wavelengths": 0.029, "birefringence_at_589_nm": 0.039, "abbe_number": 15, "onset_of_direct_absorption_at_1_per_μm_eV": 2.96, "onset_above_band_gap_eV": 0.03, "onset_of_direct_absorption_at_10_per_μm_eV": 3.46, "direct_absorption_at_589_nm_per_μm": 0, "efficiency_of_an_ideal_solar_cell_0.5_μm_thick_by_direct_absorption_percent": 3.8}, "structure": {"cell": {"a": 7.094, "c": 14.093}, "sites": [["Cs", "8i", 0.1938, 0.1938, 0.3551], ["Np", "2a", 0, 0, 0], ["S", "8i", 0.2041, 0.2041, 0.108]], "relaxed_in": "r²SCAN+rVV10", "starting_structure": "a calculated one from the Alexandria database"}, "ground_state": {"method": "r²SCAN+rVV10", "program": "dft", "energy_above_hull_meV_per_atom": 72, "magnetic_order": "antiferromagnetic", "kind_of_order_is_decided_in_this_method": false}, "notes_on_the_results": {"notes": ["Every transition is moved up by 1.45 eV, which makes the least direct gap 2.94 eV, as in HSE06. That is also its band gap, to within 0.02 eV.", "The transition across r²SCAN+rVV10's least direct gap is forbidden or nearly so: its Kane energy 2|p|²/m is under 0.01 eV. The first transition at that point whose mean Kane energy is 1 eV or more lies 2.78 eV higher.", "Some polarisation reaches 1 per μm at 2.94 eV, and each has done so by 3.06 eV. But they don't all reach it at once until 3.37 eV. By axis, it is first reached at 2.95 eV across c and 3.05 eV along c.", "Up to 10 eV, the mean ε₂, smoothed by 0.1 eV, has peaks of 1.7 at 3.6 eV, 2.3 at 4.5 eV, 3.6 at 6.2 eV and 5.0 at 7.5 eV.", "Sunlight (AM1.5G) offers 2.3 mA/cm² above the band gap of 2.92 eV, of which a film 500 nm thick on a mirror, with no reflection at its front, absorbs 1.6. With only the radiative loss of a perfect absorber with that gap, a film's efficiency would be 3.8%.", "The order of its spins splits polarisations that the given structure makes alike, so the spread of the onsets is unsure, and the birefringence may owe something to that order.", "The remaining notes are on the crystal's structure and ground state.", "The magnetic order is undecided, since the states that were compared may fill their orbitals differently.", "In its magnetic order, a distortion strains the crystal by up to 0.3% and shifts atoms by up to 0.02 Å, which is averaged out in the structure that is given."]}, "run_times": {"this_property": ["HSE06 single point with band energies, 2 runs (18 atoms, 12 k-points, bands at 7 k-points, spin-polarised): 8.4 to 11 min each on 32 vCPUs (Intel Xeon).", "PBEsol+U single point, 2 runs (18 atoms, 4 k-points, spin-polarised): 13 to 37 s each on 4 vCPUs (Intel Xeon).", "PBEsol+U search for the lowest filling of the orbitals (18 atoms, 4 k-points, spin-polarised, light settings): 84 s on 4 vCPUs (Intel Xeon).", "r²SCAN+rVV10 single point with independent-particle optics, 2 runs (18 atoms, 64 k-points, spin-polarised): 3.2 min (1 k-point for the optics, 56 empty bands) and 55 min (143 empty bands, k·p interpolation between the k-points) on 16 vCPUs (Intel Xeon).", "Together these used 26 vCPU-hours."]}}